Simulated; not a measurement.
{"formula": "VO2", "space_group": "P2_1/c", "property": "band gap and magnetic moments under pressure", "method": {"name": "r²SCAN+U (U = 1 eV on V), from cells of slightly less and more volume with the shape and atoms relaxed, at 0 K", "program": "dft", "known_error": "In our tests of r²SCAN on nine mostly stiff crystals without moments, the gap's dE/d ln V was on average 1.0 eV from the measured one and its dE/dP 7 meV per GPa, though a soft crystal's error per GPa can be many times that, and those tests say nothing of a magnet's slopes."}, "notes": ["The remaining notes are on the crystal's structure and ground state.", "r²SCAN+U can choose the wrong magnetic order, or give one to a crystal that really has none.", "A U can give moments to a compound with one d electron that really has none, as it does the metal SrVO₃, and VO₂, whose ions really pair."], "caution": "Some of these results are doubtful; see the notes after them.", "structure": {"cell": {"a": 5.362, "b": 4.458, "c": 5.351, "beta": 111.95}, "sites": [["V", "4e", 0.2482, 0.01, 0.2363], ["O", "4e", 0.1021, 0.7019, 0.4053], ["O", "4e", 0.4018, 0.2006, 0.6085]], "relaxed_in": "r²SCAN+U (U = 1 eV on V)", "starting_structure": "a measured one from the Crystallography Open Database"}, "values": {"gap_slope_with_pressure_meV_per_GPa": null, "gap_slope_with_log_volume_eV": null, "least_direct_gap_slope_with_log_volume_eV": null, "log_moment_slope_with_log_volume": 0.7, "hydrostatic_bulk_modulus_GPa": 208}, "measured": ["The measured bulk modulus is 194 GPa, at room temperature, by x-ray diffraction under pressure, on a single crystal (Bouvier et al., arXiv:2309.12020, 2023).", "Crystals usually soften as they warm, so a modulus that is measured at room temperature tends to lie below the true one at 0 K.", "Measured: bulk modulus 213 GPa (monoclinic M1, 300 K, high-pressure powder XRD).", "Measured: bulk modulus 194 GPa (monoclinic M1, single crystal, 300 K, single-crystal XRD equation of state)."], "ground_state": {"method": "r²SCAN+U", "program": "dft", "energy_above_hull_meV_per_atom": 0, "band_gap_eV": 0.51, "magnetic_order": "ferromagnetic", "kind_of_order_is_decided_in_this_method": false}, "notes_on_the_results": {"notes": ["With 2% less and more volume (steps of 0.02 in ln V), and the shape and atoms relaxed, in the same magnetic order, the pressure changes by +4.51 and −3.81 GPa, which is a bulk modulus of 208 GPa. Each 1% of volume changes a by 0.33%, b by 0.38% and c by 0.31%, and the angles too.", "The r²SCAN+U gap changes by −57 meV when squeezed and by +70 meV when stretched. Those make no single slope. The squeezed side alone gives a dE/d ln V of 2.84 eV and the stretched side 3.52, and neither counts as a result.", "The least direct gap changes by −37 meV when squeezed and by +47 meV when stretched. Those make no single slope. The squeezed side alone gives a dE/d ln V of 1.85 eV and the stretched side 2.33, and neither counts as a result.", "The integral of the spin density's size, which is 0.41 μB per atom, changes by −1.51% when squeezed and by +1.30% when stretched, so d ln m/d ln V is 0.70. The net moment doesn't change.", "Its elastic constants didn't settle whether the structure is mechanically stable, and these results are for it with its symmetry kept.", "The remaining notes are on the crystal's structure and ground state.", "The magnetic order is undecided, since the lowest states are too close to rank with confidence.", "The gap depends on the order: in r²SCAN+U and on the same k-points, another state, with opposed spins and no net moment, has a gap that is 0.41 eV wider."]}, "run_times": {"this_property": ["r²SCAN+U relaxation in a fixed cell, 7 runs (12 atoms, 350 k-points, spin-polarised): from 43 s (1 step) to 2.2 min (6 steps) on 16 vCPUs, summing to 12 min.", "r²SCAN+U single point with band energies, 3 runs (12 atoms, 350 k-points, spin-polarised): from 12 s to 30 s (both of those: bands at 78 k-points) on 16 vCPUs (AMD EPYC), summing to 68 s.", "Together these used 3.6 vCPU-hours."]}}